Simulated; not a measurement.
{"property": "adsorption energy", "adsorbate": "SiH3(NMe2)", "adsorbate_name": "(dimethylamino)silane", "adsorbate_formula": "C2H9NSi", "surface": "bare NiO(100)", "series": ["Adsorption of SiH3(NMe2) on bare oxides, changing the oxide"], "definition": "The energy of the slab with one adsorbate, less those of the relaxed clean slab and the free adsorbate, so that a negative one means binding. It has no zero-point, thermal or spin–orbit term.", "method": "Plane-wave PAW DFT, with a dipole correction and Gaussian smearing of 0.01 eV, extrapolated to none. r²SCAN+rVV10 relaxed the slabs at a cutoff of 570 eV with the Γ point. rev-vdW-DF2, RPBE-D3 and HSE06-D3 are self-consistent single points on those structures, at 510 eV. D3 is the dftd3 library's, with zero damping for RPBE and Becke–Johnson damping for HSE06. The free adsorbate is in a box, at Γ, relaxed from a conformer that the learned potential OrbMol chose. The DFT code's cutoffs are the middle of a smooth edge, and its single points have its search for lower electronic states. Its runs with the adsorbate are spin-polarised, with a free moment.", "slab": "The slab was cut from the bulk crystal, with 3 planes, of which the lowest is held. Its (111) planes of Ni have opposed moments, and the lattice is cubic, at that state's relaxed volume. Its back is bare and relaxed. Its cell has 48 Ni and 48 O, and one adsorbate on one side, which is 0.73 per nm².", "search": "The learned potential PET-MAD with D3, the learned potential PET-OMat with D3 and another learned potential proposed poses from 320 starts and 96 further moves. DFT took a few steps in 10 trials, and went on to relax 3. The search was for the whole molecule, and didn't look for its reactions, whose products may lie much lower. Starts were put in contact, so a barrier may lie between the gas and a structure here.", "known_errors": "Against 25 measured energies of small molecules on bare MgO, TiO₂ and ZnO, r²SCAN+rVV10 passed our check. It missed them by 0.12 eV on average (20% of their mean), always binding too strongly, and changes between like cases by 0.08 eV (23%). The other methods' errors in the energies were 9% in rev-vdW-DF2, 17% in RPBE-D3, 24% in HSE06-D3 and 19% in ωB97M-V. None of those adsorbates had Si, so this case counts as unchecked. In 76 adsorptions of molecules on silicon and, less often, its oxide and nitride, mostly weak ones, the mean differences from our values corrected to CCSD(T) were 8% (0.05 eV) for r²SCAN+rVV10, 10% for rev-vdW-DF2, 12% for ωB97M-V, 15% for RPBE-D3 and 17% for HSE06-D3. In 70 random cases, two searches that were at least as thorough as this one differed by over 0.05 eV in five (by up to 1.2 eV, or about 50%), and in a sixth only one of them found a minimum with the molecule whole. So a lower structure is missed in a few per cent or more. In 25 cases, 1.3 to 2 times the area moved the energy by 0.02 eV on average (1%), and 0.19 at most. In 27 cases on nine crystalline faces, a slab half as thick again moved it by 0.01 eV on average (1%) and 0.08 at most, but on rutile TiO₂(110) the thickness moved it by up to 0.3 eV (12%).", "notes": ["No Hubbard U is applied to Ni."], "adsorption_energy_eV": {"r²SCAN+rVV10": -1.96, "rev-vdW-DF2": -1.76, "RPBE-D3": -1.73, "HSE06-D3": -1.86}, "agreement": "The 4 functionals agree on the sign. They span 0.23 eV, or 12% of r²SCAN+rVV10's value.", "log10_of_the_desorption_rate_per_s": {"about": "Only an estimate, which takes the binding energy for the barrier. Its prefactor of 1e16 per second is assumed, and could be off by two or three powers of ten. Each 0.1 eV of error in the energy is about another, and r²SCAN+rVV10 mostly binds too strongly, so the true rate is probably higher, and may lie outside the range. A reaction may come first.", "150 °C": {"r²SCAN+rVV10": -7, "range_over_the_functionals": [-7, -5]}, "300 °C": {"r²SCAN+rVV10": -1, "range_over_the_functionals": [-1, 1]}}, "in_r²SCAN+rVV10": {"geometry": {"about": "A bond here is a distance within 0.4 Å of the sum of two covalent radii, or 0.3 Å with H.", "binding": "Its Si is bonded to 1 O of the surface; 2 of its H are each bonded to 1 Ni of the surface; its N is bonded to 1 Ni of the surface.", "bonds_to_the_surface": {"adsorbate Si (which had bonds to 3 H and 1 N) to surface O (which had bonds to 5 Ni)": {"ang": [1.7], "bond_index_ICOBI": [0.65]}, "adsorbate H (which had bonds to 1 Si) to surface Ni (which had bonds to 5 O)": {"ang": [1.74, 1.75], "bond_index_ICOBI": [0.18, 0.18]}, "adsorbate N (which had bonds to 2 C and 1 Si) to surface Ni (which had bonds to 5 O)": {"ang": [2.16], "bond_index_ICOBI": [0.24]}}, "height_of_its_lowest_Si_over_the_outermost_Ni_and_O_ang": 1.8, "its_most_changed_bonds_free_and_adsorbed_ang": {"Si–H": [[1.483, 1.643], [1.483, 1.64], [1.496, 1.497]], "Si–N": [[1.717, 1.791]], "C–N": [[1.45, 1.471], [1.45, 1.471]]}, "angles_free_and_adsorbed_deg": {"at its bonded N": [[112.9, 120.3, 120.3], [108.4, 119.7, 119.7]]}, "largest_move_in_the_slab_but_for_H_ang": {"Ni": 0.16}, "shortest_distance_to_its_periodic_images_ang": 7.36}, "parts_of_the_energy_eV": {"straining_the_slab": 0.49, "straining_the_adsorbate": 2.13, "joining_the_two_in_those_shapes": -4.58}, "rVV10's_term_within_the_whole_eV": -0.51, "bader_charges_e": {"net_on_the_adsorbate's_atoms": 0.34, "at_its_closest_bonds_before_and_after": {"adsorbate Si (which had bonds to 3 H and 1 N)": [2.9, 2.99], "surface O (which had bonds to 5 Ni)": [-1.25, -1.49], "adsorbate H (which had bonds to 1 Si)": [-0.7, -0.63], "adsorbate N (which had bonds to 2 C and 1 Si)": [-1.54, -1.46]}}, "dipole_of_the_free_adsorbate_debye": 1.03, "shift_of_the_vacuum_level_on_adsorption_eV": -0.16, "moments_muB": {"free_adsorbate": 0.0, "clean_slab": 0.0, "slab_with_the_adsorbate": 0.0, "of_which_on_the_adsorbate_by_hirshfeld": 0.04, "sum_of_the_slab's_atoms'_sizes_clean_and_covered": [77.9, 77.9]}, "other_relaxed_structures": [{"binding": "Its N is bonded to 1 Ni of the surface.", "closest_bonds": ["adsorbate N (which had bonds to 2 C and 1 Si) to surface Ni (which had bonds to 5 O), 2.14 Å"], "energy_from_the_same_zero_eV": -1.41}], "structure": {"about": "In Å, from the slab's nearest atom, with z along the outward normal.", "cell_ang": [[11.737, 0.0, 0.0], [0.0, 11.737, 0.0], [0.0, 0.0, 25.0]], "adsorbate": ["Si 0.15 0.15 1.68", "H 1.29 -1.03 1.66", "H -1.03 1.29 1.66", "H -0.67 -0.68 2.62", "C 0.97 2.65 2.71", "N 1.39 1.38 2.09", "C 2.66 0.96 2.71", "H 1.75 3.40 2.52", "H 0.86 2.54 3.79", "H 0.04 2.99 2.27", "H 3.42 1.73 2.52", "H 2.55 0.85 3.79", "H 2.99 0.02 2.28"], "nearest_atoms_of_the_slab": ["O 0.00 0.00 0.00", "Ni 1.58 -1.43 -0.01", "Ni -1.43 1.58 -0.02", "Ni 1.63 1.62 -0.04", "O 0.08 3.04 -0.16", "O 3.04 0.08 -0.16", "O 0.03 -2.89 -0.13", "O -2.89 0.04 -0.13", "Ni 4.49 1.54 -0.14", "Ni 1.53 4.49 -0.15", "Ni -1.50 -1.48 -0.15", "O 3.05 3.05 -0.12", "O 3.02 -2.88 -0.12", "O -2.88 3.02 -0.12", "Ni 4.47 -1.40 -0.15", "Ni -1.40 4.47 -0.15", "Ni 1.53 -4.33 -0.13", "Ni -4.33 1.53 -0.13", "O 5.94 0.07 -0.12", "O 0.07 5.94 -0.12", "O 1.53 -1.39 -2.15", "O -1.39 1.53 -2.15", "O 5.95 3.01 -0.12", "O 3.00 5.95 -0.12", "Ni 0.08 0.08 -2.19"]}}, "orbital_levels_from_the_vacuum_eV": {"about": "A thin slab's edges differ from a thick crystal's, and may be those of either face. An empty level within 1.2 eV of the vacuum is left out.", "r²SCAN+rVV10": {"clean_slab_over_the_whole_zone": {"highest_filled": -4.78, "lowest_empty": -2.9}, "free_adsorbate": {"highest_filled": -5.36}, "with_the_adsorbate_on_the_mesh": {"highest_filled": -4.58, "lowest_empty": -2.8, "shares_of_those_on_the_adsorbate": [0.01, 0.04]}}, "HSE06": {"clean_slab_over_the_whole_zone": {"highest_filled": -5.59, "lowest_empty": -2.0}, "free_adsorbate": {"highest_filled": -6.06}, "with_the_adsorbate_on_the_mesh": {"highest_filled": -5.52, "lowest_empty": -1.88, "shares_of_those_on_the_adsorbate": [0.0, 0.06]}}}, "runs_below": "They are those on the slab with its adsorbate, and any that ran out of memory. The references' had like inputs, and are left out with their warnings. The first steps were stopped after six on purpose, which the DFT code can call a failure.", "run_times": ["relaxations with a learned potential, and not DFT (109 atoms): 26 s on one shared H100.", "search for poses with the learned potential PET-MAD-S 1.6.0 and D3 (109 atoms): 1,533 s on 16 vCPUs (AMD EPYC).", "search for poses with the learned potential PET-OMat-S 1.0.0 and D3 (109 atoms): 830 s on 16 vCPUs (AMD EPYC).", "r²SCAN+rVV10 first steps from several poses in the DFT code, 3 runs (109 atoms): 276 to 571 s each on 8 vCPUs (AMD EPYC).", "r²SCAN+rVV10 relaxation, 2 runs (109 atoms): 80 to 226 s each on 8 vCPUs (AMD EPYC).", "r²SCAN+rVV10 single point, 2 runs (109 atoms): 442 to 699 s each on 8 vCPUs (Intel Xeon).", "rev-vdW-DF2 and RPBE single points (109 atoms): 552 s on 8 vCPUs (Intel Xeon).", "run in the DFT code that needed more memory: 1,202 s on 8 vCPUs (AMD EPYC).", "HSE06 single point (109 atoms): 1,290 s on 16 vCPUs (Intel Xeon)."]}